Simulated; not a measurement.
{"formula": "Ag4SCl2", "space_group": "P2_1/m", "property": "band gap", "method": {"name": "HSE06, without phonons or spin–orbit coupling, but for the values that name the coupling", "program": "dft", "known_error": "In our tests on 80 compounds of Cu or Ag, HSE06 missed the measured gap by 0.35 eV on average, and was usually too narrow."}, "notes": ["Coordinates of k are in the reciprocal axes of the conventional cell."], "caution": "The crystal's structure or ground state is in some doubt; see the notes after the results.", "structure": {"cell": {"a": 5.708, "b": 6.238, "c": 8.944, "beta": 106.23}, "sites": [["Ag", "2e", -0.076, 0.25, 0.1224], ["Ag", "2e", 0.4512, 0.25, 0.1763], ["Ag", "4f", 0.2014, 0.4859, 0.3921], ["S", "2e", 0.8375, 0.25, 0.3724], ["Cl", "2e", 0.1416, 0.25, 0.9234], ["Cl", "2e", 0.5173, 0.25, 0.6801]], "relaxed_in": "r²SCAN+rVV10", "starting_structure": "a calculated one from the Alexandria database"}, "values": {"band_gap_eV": 1.62, "gap_type": "indirect", "valence_top_at": "zone-boundary point k = (0.5, 0, −0.5)", "conduction_bottom_at": "Γ", "least_direct_gap_eV": 2.04, "least_direct_gap_at": "zone-boundary point k = (0, 0, 0.5)", "band_gap_with_spin_orbit_eV": 1.62}, "ground_state": {"method": "r²SCAN+rVV10", "program": "dft", "energy_above_hull_meV_per_atom": 74, "band_gap_eV": 0.97, "magnetic_order": "none"}, "notes_on_the_results": {"notes": ["Spin–orbit coupling doesn't change the gap in r²SCAN on this structure, and so is taken not to change HSE06's.", "The remaining notes are on the crystal's structure and ground state.", "The crystal's relaxation moved far from the starting structure."]}, "run_times": {"this_property": ["HSE06 single point with band energies (14 atoms, 60 k-points, bands at 6 k-points): 36 s on 16 vCPUs (Intel Xeon).", "r²SCAN single point (14 atoms, 30 k-points): 11 s on 4 vCPUs (Intel Xeon).", "r²SCAN single point (14 atoms, 140 k-points): 11 s on 16 vCPUs (Intel Xeon).", "r²SCAN single point with band energies (14 atoms, 30 k-points, bands at 100 k-points): 10 s on 16 vCPUs (Intel Xeon).", "r²SCAN single point with band energies (14 atoms, 30 k-points, bands at 21 k-points): 19 s on 4 vCPUs (Intel Xeon).", "r²SCAN+SOC single point with band energies (14 atoms, 30 k-points, with a search for the band edges over many further k-points): 22 s on 16 vCPUs (Intel Xeon).", "Together these used 23 vCPU-minutes.", "Of these, the runs added for a study of the band edges with spin–orbit coupling (methods run: r²SCAN, r²SCAN+SOC) used 13 vCPU-minutes.", "A calculation may also rest on runs that weren't added for it."]}}